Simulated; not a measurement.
{"material": "amorphous SiO₂/largely crystalline HfO₂ with an oxide layer of 75% Sc and 25% V", "family": "dipole layers between amorphous silica and largely crystalline hafnia", "design": {"dopant": "V", "codopant": "Sc", "share": 75}, "added_cations_1e14_per_cm2": {"Sc": 5.44, "V": 1.81}, "method": "Learned potentials made this structure. NEP89 quenched the two films, and PET-MAD relaxed them, and then, with every mass set to 25 u, melted the middle of the stack at 5000 K, held it at 3200 K for 4.5 ps, cooled it to 1400 K in 9 ps and then to 100 K, and relaxed it. r²SCAN at 500 eV (PAW, Γ point, dipole correction) then relaxed it for up to 12 steps, towards 0.12 eV/Å. Atoms tagged 0 stayed where the potentials put them, and those tagged 2 moved as one body. The undoped stacks' and crystalline oxides' values were calculated beforehand in the DFT code, with the same PAW files. A threshold shift is the vacuum step of a blank, which is the same stack with a layer of HfO₂, less this stack's.", "check_against_measurements": "This method missed its check: for six elements, differences between mean shifts were 0.32 V off, where 0.25 was allowed and predicting no change gives 0.44. That supports a large change's direction, and not its size. The other quantities are unchecked. Measured with Sc alone, in other stacks: −0.05 V for a whole film of its oxide, with fixed charge taken out (Adachi et al., ECS Transactions 11(4), 157, 2007). No measured shift was compared for V.", "limits": "There is no silicon channel, gate metal or fixed charge, and the layer was put at the interface by hand. The potentials have no explicit long-range electrostatics. PET-MAD's energies favour large dipoles more than r²SCAN's do, so it probably exaggerates differences between layers. The slab's free faces can set its gap. The melt's height is fixed by an assumed volume for each oxide, which the added thickness mostly repeats.", "note": "This is one small glass. Its step scatters from glass to glass by 0.6 to 1.2 V, depending on the layer, so only the mean of many is a prediction. A state's shares are as the DFT code divides it among the atoms, and another division would give other shares.", "zero_of_the_shifts": "The blank only adds HfO₂ to HfO₂, which should shift nothing, yet its vacuum step lies 0.26 ± 0.05 V from that of the stack with no layer, for an unknown cause. So the zero of these shifts is unsure by about that much, and those from the blank were mostly more negative than the measured ones. This layer's mean shift is negative from the blank and positive from the stack with no layer, so the calculation doesn't show which way it moves a threshold.", "threshold_shift_of_all_cells_V": {"mean": -0.195, "standard_error": 0.083, "cells": 126, "mean_from_the_stack_with_no_layer": 0.074}, "r2SCAN": {"vacuum_step_hafnia_less_silica_eV": -1.299, "slab_gap_eV": 2.428, "highest_filled_state_shares": {"Si": 0.02, "O": 0.95, "Hf": 0.0, "Sc": 0.03, "V": 0.0}, "lowest_empty_state_shares": {"Si": 0.0, "O": 0.26, "Hf": 0.02, "Sc": 0.04, "V": 0.69}, "threshold_shift_V": -0.229, "largest_force_left_eV_per_angstrom": 0.183, "dopants": {"Sc": {"effective_coordination_number": 4.77, "oxygen_bond_angstrom": 2.088, "share_of_its_oxygens_on_Si": 0.39, "share_of_its_oxygens_on_Hf": 0.52}, "V": {"effective_coordination_number": 3.74, "oxygen_bond_angstrom": 1.706, "share_of_its_oxygens_on_Si": 0.12, "share_of_its_oxygens_on_Hf": 0.38}}, "Si_O_Si_bridges": 43, "oxygens_on_one_Si": 10, "O_O_bonds": 0}, "structure_from_the_learned_potentials": {"cell_angstrom": [10.5, 10.5, 29.0], "elements": "Si O O O O O O O O O Si O Si O O Si Si Si O O O O Si O O O O O Si O O Si O O O Si Si O O O O O O O O Si O Si O O Si Si Si O Si Si Si Si O O Si O O Si O O O Si O O Si O O O Hf Hf Hf O O Hf Hf O O O O Hf O O O Hf O O Hf O O O Hf O O Hf Hf Hf O Hf O O O O Hf O Hf O O O Hf Hf O O O O Hf O Hf O Hf O O O O Hf O O O O O O O Hf O O O O Hf Hf O O O O Sc Sc O O Sc O O O O Sc O O Sc Sc O O V V", "tags": "1011111110001011000010010010010011111100010010001011111110001100110001112112111111112222111212121212212112212222211121222121221212221121112112221111111111111111111111", "positions_angstrom": [[6.882, 4.274, 11.598], [1.604, 3.578, 8.618], [9.09, 1.658, 9.457], [2.69, 2.933, 11.048], [7.559, 5.684, 12.073], [8.148, 9.717, 9.827], [9.711, 1.152, 11.97], [5.99, 4.609, 10.255], [5.618, 9.222, 10.431], [5.848, 6.997, 8.981], [1.526, 3.075, 7.085], [8.261, 9.441, 5.354], [9.323, 2.304, 10.895], [1.726, 1.472, 7.02], [9.984, 6.701, 11.725], [0.946, 6.686, 11.013], [8.939, 3.014, 6.0], [4.393, 4.19, 7.027], [9.164, 0.213, 7.477], [5.529, 4.785, 5.969], [4.043, 0.804, 10.635], [5.599, 0.946, 6.183], [9.341, 0.075, 5.859], [0.036, 9.546, 13.156], [7.541, 5.536, 7.538], [2.897, 3.779, 6.422], [6.334, 8.055, 14.784], [0.413, 10.182, 5.598], [8.28, 0.438, 8.798], [2.015, 7.226, 12.099], [4.138, 5.215, 8.26], [7.196, 8.347, 5.986], [1.513, 5.262, 10.573], [7.723, 8.24, 11.835], [0.59, 9.996, 10.432], [0.425, 0.072, 11.957], [1.472, 9.045, 9.43], [6.129, 3.622, 12.86], [1.435, 9.415, 7.838], [3.192, 10.084, 5.949], [8.231, 4.339, 5.297], [0.094, 3.247, 10.796], [5.116, 2.912, 7.723], [6.744, 0.899, 8.512], [8.369, 6.716, 9.736], [7.1, 5.345, 5.979], [7.702, 2.66, 7.024], [7.386, 6.855, 8.482], [3.002, 9.039, 9.953], [7.171, 6.848, 5.298], [1.515, 3.712, 10.23], [4.975, 5.737, 9.587], [3.161, 1.558, 11.791], [8.022, 3.162, 11.272], [4.333, 9.935, 9.789], [8.423, 6.862, 11.354], [7.084, 9.521, 11.059], [1.708, 10.411, 6.581], [7.702, 8.119, 7.516], [9.097, 1.572, 5.208], [5.817, 9.454, 15.43], [4.228, 6.122, 16.186], [4.488, 10.1, 8.178], [6.295, 1.896, 7.321], [0.884, 7.564, 9.645], [1.854, 0.747, 12.299], [5.653, 8.899, 6.004], [4.717, 10.113, 6.569], [10.487, 3.394, 6.511], [4.073, 1.64, 13.155], [3.525, 6.622, 12.288], [4.03, 6.238, 10.768], [4.756, 6.015, 23.791], [1.265, 6.035, 19.95], [5.225, 6.038, 18.39], [6.194, 9.518, 22.265], [0.006, 2.493, 18.531], [3.764, 6.066, 19.853], [1.245, 9.547, 20.122], [7.958, 0.734, 19.656], [2.764, 7.929, 19.717], [3.825, 9.676, 19.839], [6.477, 2.66, 20.14], [6.446, 5.912, 20.108], [2.314, 6.017, 23.74], [0.944, 2.517, 22.26], [10.006, 9.517, 23.791], [5.08, 0.768, 21.974], [9.508, 7.66, 17.935], [5.264, 2.541, 18.499], [9.047, 9.452, 19.732], [10.329, 7.767, 21.977], [5.273, 9.766, 18.274], [5.081, 7.766, 21.978], [6.753, 9.332, 16.794], [10.33, 4.268, 21.975], [0.045, 9.616, 18.273], [2.314, 2.517, 23.733], [6.965, 7.034, 17.957], [8.86, 4.265, 23.368], [6.197, 2.517, 22.27], [7.993, 4.315, 19.709], [10.006, 6.016, 23.791], [7.997, 7.673, 19.614], [1.698, 8.239, 18.035], [5.08, 4.266, 21.977], [2.356, 0.764, 21.778], [4.055, 0.936, 17.919], [0.945, 6.018, 22.265], [2.314, 9.52, 23.738], [3.608, 4.264, 23.366], [7.565, 2.52, 23.747], [7.608, 4.262, 21.784], [6.711, 4.183, 18.014], [2.688, 4.279, 19.72], [0.178, 5.964, 18.237], [7.608, 0.772, 21.784], [3.78, 2.524, 19.926], [7.607, 7.766, 21.783], [4.755, 9.516, 23.789], [3.608, 0.765, 23.363], [9.028, 2.541, 19.958], [6.194, 6.016, 22.267], [6.919, 5.49, 15.509], [3.609, 7.765, 23.367], [7.565, 9.52, 23.738], [6.51, 9.402, 19.93], [2.358, 4.268, 21.779], [1.306, 0.838, 18.168], [8.859, 7.766, 23.367], [10.008, 2.515, 23.788], [10.329, 0.766, 21.973], [8.189, 3.064, 15.825], [5.449, 2.834, 16.142], [4.755, 2.514, 23.792], [2.686, 2.682, 15.698], [1.699, 8.15, 14.869], [2.62, 0.811, 19.658], [7.565, 6.018, 23.74], [9.332, 0.852, 18.128], [1.22, 2.522, 20.168], [2.357, 7.766, 21.783], [0.945, 9.517, 22.263], [8.86, 0.766, 23.368], [4.105, 4.279, 18.103], [6.954, 0.34, 11.947], [10.49, 9.724, 16.158], [4.549, 7.642, 13.008], [7.768, 7.497, 16.143], [5.217, 6.256, 14.282], [1.515, 6.048, 16.696], [9.433, 7.583, 14.994], [2.796, 4.478, 16.408], [9.494, 4.303, 18.13], [3.659, 5.39, 13.364], [1.521, 3.962, 18.098], [4.321, 7.859, 18.194], [3.964, 1.35, 15.454], [6.534, 0.949, 18.281], [9.073, 6.022, 19.944], [6.105, 1.609, 13.083], [2.862, 7.677, 16.413], [4.274, 9.508, 16.049], [5.917, 0.406, 14.721], [6.884, 3.883, 16.199], [0.143, 8.765, 14.763]]}, "structure_after_r2SCAN": {"cell_angstrom": [10.5, 10.5, 29.0], "elements": "Si O O O O O O O O O Si O Si O O Si Si Si O O O O Si O O O O O Si O O Si O O O Si Si O O O O O O O O Si O Si O O Si Si Si O Si Si Si Si O O Si O O Si O O O Si O O Si O O O Hf Hf Hf O O Hf Hf O O O O Hf O O O Hf O O Hf O O O Hf O O Hf Hf Hf O Hf O O O O Hf O Hf O O O Hf Hf O O O O Hf O Hf O Hf O O O O Hf O O O O O O O Hf O O O O Hf Hf O O O O Sc Sc O O Sc O O O O Sc O O Sc Sc O O V V", "tags": "1011111110001011000010010010010011111100010010001011111110001100110001112112111111112222111212121212212112212222211121222121221212221121112112221111111111111111111111", "positions_angstrom": [[6.857, 4.453, 11.61], [1.604, 3.578, 8.618], [8.981, 1.705, 9.511], [2.542, 3.077, 11.056], [7.484, 5.882, 12.044], [8.179, 9.673, 9.757], [9.859, 1.415, 11.978], [6.017, 4.637, 10.224], [5.605, 9.335, 10.464], [5.848, 6.997, 8.981], [1.526, 3.075, 7.085], [8.261, 9.441, 5.354], [9.262, 2.446, 10.888], [1.726, 1.472, 7.02], [9.952, 6.694, 11.757], [0.892, 6.784, 11.02], [8.939, 3.014, 6.0], [4.393, 4.19, 7.027], [9.164, 0.213, 7.477], [5.529, 4.785, 5.969], [3.96, 0.956, 10.436], [5.599, 0.946, 6.183], [9.341, 0.075, 5.859], [0.068, 9.557, 12.702], [7.541, 5.536, 7.538], [2.897, 3.779, 6.422], [6.672, 8.316, 14.296], [0.413, 10.182, 5.598], [8.28, 0.438, 8.798], [1.984, 7.192, 12.13], [4.138, 5.215, 8.26], [7.196, 8.347, 5.986], [1.453, 5.433, 10.375], [7.757, 8.364, 11.796], [0.724, 10.425, 10.23], [0.538, 0.314, 11.804], [1.484, 9.212, 9.439], [6.096, 4.012, 12.951], [1.435, 9.415, 7.838], [3.192, 10.084, 5.949], [8.231, 4.339, 5.297], [-0.105, 3.54, 10.652], [5.116, 2.912, 7.723], [6.744, 0.899, 8.512], [8.388, 6.74, 9.721], [7.1, 5.345, 5.979], [7.702, 2.66, 7.024], [7.386, 6.855, 8.482], [3.003, 9.08, 9.991], [7.171, 6.848, 5.298], [1.405, 3.853, 10.185], [4.958, 5.747, 9.578], [3.208, 1.712, 11.674], [7.91, 3.195, 11.44], [4.316, 10.007, 9.778], [8.438, 6.989, 11.32], [7.109, 9.621, 10.995], [1.708, 10.411, 6.581], [7.702, 8.119, 7.516], [9.097, 1.572, 5.208], [6.156, 9.691, 14.993], [4.743, 6.468, 15.736], [4.488, 10.1, 8.178], [6.295, 1.896, 7.321], [0.737, 7.843, 9.811], [1.974, 0.861, 12.314], [5.653, 8.899, 6.004], [4.717, 10.113, 6.569], [10.487, 3.394, 6.511], [4.299, 1.833, 12.876], [3.502, 6.641, 12.293], [4.005, 6.144, 10.799], [5.078, 6.366, 23.173], [1.577, 6.416, 19.311], [5.512, 6.346, 17.801], [6.517, 9.869, 21.646], [0.297, 2.847, 17.896], [4.065, 6.382, 19.272], [1.537, 9.895, 19.513], [8.258, 1.086, 19.042], [3.056, 8.251, 19.11], [4.107, 10.029, 19.263], [6.784, 3.016, 19.527], [6.771, 6.238, 19.521], [2.637, 6.368, 23.122], [1.267, 2.868, 21.641], [10.329, 9.868, 23.173], [5.402, 1.119, 21.355], [9.816, 7.976, 17.37], [5.542, 2.886, 17.903], [9.341, 9.793, 19.133], [10.651, 8.118, 21.358], [5.563, 10.094, 17.76], [5.403, 8.117, 21.36], [7.084, 9.563, 16.345], [10.653, 4.619, 21.357], [0.314, 9.952, 17.685], [2.637, 2.868, 23.114], [7.312, 7.264, 17.398], [9.183, 4.616, 22.75], [6.52, 2.868, 21.651], [8.292, 4.659, 19.077], [10.329, 6.367, 23.173], [8.336, 7.976, 19.029], [2.019, 8.62, 17.413], [5.402, 4.616, 21.359], [2.678, 1.115, 21.159], [4.327, 1.259, 17.312], [1.268, 6.368, 21.647], [2.637, 9.871, 23.12], [3.93, 4.615, 22.747], [7.888, 2.87, 23.129], [7.93, 4.613, 21.166], [7.017, 4.451, 17.37], [2.976, 4.616, 19.073], [0.524, 6.255, 17.587], [7.93, 1.123, 21.166], [4.065, 2.855, 19.316], [7.929, 8.117, 21.165], [5.078, 9.867, 23.17], [3.931, 1.116, 22.745], [9.336, 2.897, 19.329], [6.517, 6.366, 21.649], [7.366, 5.776, 15.002], [3.932, 8.116, 22.748], [7.887, 9.871, 23.12], [6.817, 9.744, 19.367], [2.68, 4.619, 21.16], [1.584, 1.166, 17.532], [9.182, 8.117, 22.749], [10.331, 2.866, 23.17], [10.651, 1.117, 21.355], [8.354, 3.188, 15.13], [5.643, 3.152, 15.599], [5.078, 2.865, 23.173], [2.896, 2.951, 15.244], [2.05, 8.689, 14.448], [2.892, 1.153, 19.037], [7.888, 6.369, 23.122], [9.612, 1.193, 17.523], [1.515, 2.852, 19.539], [2.68, 8.117, 21.164], [1.267, 9.868, 21.645], [9.183, 1.117, 22.749], [4.38, 4.607, 17.499], [7.09, 0.52, 11.745], [10.51, 9.99, 15.585], [4.575, 7.722, 12.806], [8.158, 7.756, 15.672], [5.654, 6.466, 13.891], [1.956, 6.393, 16.102], [9.905, 7.588, 14.615], [3.192, 4.854, 15.541], [9.749, 4.652, 17.463], [3.658, 5.524, 13.491], [1.75, 4.349, 17.504], [4.641, 8.183, 17.677], [4.167, 1.612, 15.107], [6.802, 1.276, 17.7], [9.409, 6.332, 19.35], [6.364, 1.898, 12.867], [3.258, 8.015, 15.874], [4.608, 9.743, 15.568], [6.255, 0.681, 14.385], [7.142, 4.127, 15.555], [0.4, 8.93, 14.332]]}, "run_times": ["melt and quench of 2 cells with the learned potential PET-MAD, 64 runs (166 atoms): 2,687 to 6,491 s each on 4 vCPUs (AMD EPYC, Intel Xeon).", "r²SCAN relaxation, 128 runs (166 atoms): 112 to 1,077 s each on 16 vCPUs (AMD EPYC, Intel Xeon).", "HSE06 single point, 4 runs (166 atoms): 555 to 1,062 s each on 16 vCPUs (AMD EPYC, Intel Xeon)."]}